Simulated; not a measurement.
{"formula": "MnSe5", "space_group": "P2/m", "property": "relaxed structure and formation energy", "method": {"name": "r²SCAN+rVV10", "program": "dft", "known_error": "On layered crystals in our tests, it missed measured formation enthalpies by 0.08 eV per atom and volumes by 1.9% on average. Its competing phases and elements may have used any of our builds. Put on one zero, their energies agreed within 0.13 meV per atom in nine of ten, but about one magnetic run in fifty ended in another state."}, "notes": ["The hull is built from a list of measured and predicted phases of these elements, in the same method. Most of those were relaxed by a learned potential and then loosely by DFT, which in a few left the potential's cell as it was.", "In our tests the cohesive energies of 22 transition metals missed by 0.4 eV per atom on average, and a compound carries its elements' errors in proportion.", "A label such as Se1 counts that element's sites, in the structure's order.", "The formation energy is relative to antiferromagnetic δ-Mn (lower in r²SCAN+rVV10 than its usual form) and trigonal Se.", "Our list of phases has no other structure of this formula, so none was compared.", "Its gap is called direct or indirect in the zone of the magnetic cell, which is twice as large as the crystal's primitive cell and folds its bands.", "Without a U, the gap in r²SCAN+rVV10 of a compound with moments on an open d shell can be several times too narrow.", "r²SCAN+rVV10 can choose the wrong magnetic order, or give one to a crystal that really has none."], "values": {"formation_energy_eV_per_atom": -0.241, "energy_above_hull_meV_per_atom": 102, "cohesive_energy_eV_per_atom": 3.07, "band_gap_eV": 0.36, "gap_is_direct": false, "least_direct_gap_eV": 0.47, "density_g_per_cm3": 5.5, "volume_Å3_per_atom": 22.61, "magnetic_order": "antiferromagnetic", "kind_of_order_is_decided_in_this_method": true, "net_moment_μB_per_formula_unit": 0.0, "dimensions_of_bonding": 2, "is_polar": false, "nearest_neighbours_Å": {"Mn–Se": 2.48, "Se–Se": 2.63}, "neighbours": {"Mn": "6 Se (2 at 2.48 and 4 at 2.49 Å) [MnSe₆ octahedron, angles 87 to 93°]", "Se1": "6 Se at 2.63 Å", "Se2": "1 Mn at 2.48 Å and 2 Se at 2.63 Å", "Se3": "2 Mn at 2.49 Å and 1 Se at 2.63 Å"}, "shortest_distances_of_other_pairs_Å": {"Mn–Mn": 3.62}, "lowest_mixture_of_other_formulas": [{"formula": "MnSe2", "space_group": "P-3m1", "share_of_atoms": 0.5, "formation_energy_eV_per_atom": -0.685, "structure_is_by_analogy": true}, {"formula": "Se", "share_of_atoms": 0.5}], "energy_above_that_mixture_meV_per_atom": 102}, "structure": {"cell": {"a": 6.347, "b": 3.623, "c": 5.902, "beta": 91}, "sites": [["Mn", "1a", 0, 0, 0], ["Se", "1e", 0.5, 0.5, 0], ["Se", "2m", 0.3161, 0, 0.252], ["Se", "2n", 0.1472, 0.5, 0.7596]], "relaxed_in": "r²SCAN+rVV10", "before_relaxation": {"source": "a calculated one from the Alexandria database", "space_group": "P2/m", "cell": {"a": 6.366, "b": 3.645, "c": 6.439, "beta": 91.01}, "sites": [["Mn", "1a", 0, 0, 0], ["Se", "1e", 0.5, 0.5, 0], ["Se", "2m", 0.3145, 0, 0.2329], ["Se", "2n", 0.145, 0.5, 0.7774]]}}, "notes_on_the_results": {"notes": ["DFT reaches this structure both by itself and after a learned potential has taken the relaxation's first steps. No distortion of lower symmetry was looked for, except any that an order of spins or orbitals brings, so the crystal may be unstable against one.", "Through its 6 Se, Mn shares edges with 2 Mn.", "The strongest bonds, judged by their lengths, form layers, and the shortest contact between those is Se–Se at 3.56 Å.", "The MnSe₂ in the mixture lies 50 meV per atom below a measured form, which is in space group Pa-3 (COD 1010097)."]}, "run_times": {"relaxation_and_ground_state": ["The learned potential PET-OMat, first guess at the structure, which DFT may not use (6 atoms): 12 s on 4 vCPUs (AMD EPYC).", "r²SCAN+rVV10 single point, 2 runs (6 atoms, 60 k-points, spin-polarised): 11 to 12 s each on 4 vCPUs (AMD EPYC).", "r²SCAN+rVV10 single point, 21 runs (spin-polarised): from 7 s (6 atoms, 320 k-points, light settings) to 29 s (24 atoms, 96 k-points, light settings) on 16 vCPUs (AMD EPYC), summing to 3.9 min.", "r²SCAN+rVV10 relaxation, 8 runs (spin-polarised): from 7 s (6 atoms, 72 k-points, 2 steps) to 20 s (6 atoms, 294 k-points, 6 steps) on 16 vCPUs (AMD EPYC), summing to 1.8 min.", "r²SCAN+rVV10 single point with band energies, 4 runs (12 atoms, 150 k-points, spin-polarised): from 14 s (bands at 15 k-points) to 31 s (bands at 158 k-points) on 16 vCPUs (AMD EPYC), summing to 79 s.", "Together these used 1.9 vCPU-hours."]}}